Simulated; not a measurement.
{"formula": "ZrMnNi4", "space_group": "F-43m", "property": "orbital make-up of the electronic states", "method": {"name": "r²SCAN, with Löwdin's projections of the states", "program": "our DFT code", "known_error": "In our tests on 61 crystals, our DFT code and VASP agreed within 0.05 eV on a centre and 1 point on a share nine times in ten, but another choice of orbitals often changes a share by 10 to 60% of itself, and typically moves a centre by 0.1 eV, or by 0.3 for an early metal's d and 0.7 for a metal's p."}, "notes": ["Our DFT code projects the states on free atoms' orbitals, made orthogonal by Löwdin's method, and our own script averages over energy, so counts and shares are approximate.", "A shell's centre is the mean energy of the middle 80% of its filled states, over all its element's atoms, and its marks are the means around their 10% and 90% points. Its count includes its share of the bonds, so a formally empty shell has one too.", "Energies are from the Fermi level, and states are counted down to −12 eV, or −17 for Zr 4d. A shell may have gaps between its marks, so its centre is a mean and needn't be a level. Weight in a distant band can pull a mark far out, and the centre too.", "Densities of states are of both spins, and are converged to about 5%, except beside narrow peaks and in dips. Those at the Fermi level are averaged over about 0.1 eV, so beside a steep edge they take in its tail.", "The rest of the states lies in shells that aren't named, such as most elements' outer s, or in no orbital, as between the atoms. Most metals' empty p shells aren't projected on, so their neighbours' counts and shares take in part of that weight.", "The remaining notes are on the crystal's structure and ground state.", "r²SCAN can give a metal moments that are too large, or that the real one lacks, and can choose the wrong order."], "values": {"filled_shells": {"Zr 4d": {"electrons_per_atom": 3.3, "centre_eV": -2.87, "lower_mark_eV": -5.1, "upper_mark_eV": -0.7}, "Mn 3d": {"electrons_per_atom": 5.5, "centre_eV": -3.26, "lower_mark_eV": -4.6, "upper_mark_eV": -1.5}, "Ni 3d": {"electrons_per_atom": 8.8, "centre_eV": -2.23, "lower_mark_eV": -3.9, "upper_mark_eV": -0.8}}, "states_at_the_fermi_level_per_eV_per_atom": 0.62, "mean_states_per_eV_per_atom_in_ranges_from_the_fermi_level": {"−1.5 to 0 eV": 1.47, "−0.3 to 0 eV": 0.7, "0 to 0.3 eV": 0.69, "0 to 1.5 eV": 0.83}, "shares_at_the_fermi_level_percent": {"Ni 3d": 52, "Zr 4d": 13, "Mn 3d": 12, "the rest": 23}, "states_at_the_fermi_level_per_eV_per_atom_of_its_element": {"Zr 4d": 0.48, "Mn 3d": 0.46, "Ni 3d": 0.48}}, "structure": {"cell": {"a": 6.745}, "sites": [["Zr", "4a", 0, 0, 0], ["Mn", "4c", 0.25, 0.25, 0.25], ["Ni", "16e", 0.6241, 0.6241, 0.6241]], "relaxed_in": "r²SCAN", "starting_structure": "a calculated one from the Alexandria database"}, "ground_state": {"method": "r²SCAN", "program": "our DFT code", "energy_above_hull_meV_per_atom": 0, "magnetic_order": "ferromagnetic"}, "notes_on_the_results": {"notes": ["Within 1.5 eV of the Fermi level the density of states, per eV and atom and averaged over about 0.1 eV, is highest (2.57) at −1.20 eV. Within 1.5 eV of the Fermi level it is lowest (0.45) at +0.55 eV."]}, "run_times": {"this_property": ["Our DFT code, r²SCAN single point with density of states (6 atoms, 9×9×9 k-mesh, 17×17×17 k-mesh for the density of states, spin-polarised): 66 s on 4 vCPUs (AMD EPYC)."]}}